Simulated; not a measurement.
{"formula": "BaNd2PdO5", "space_group": "P4/mbm", "property": "refractive index and optical absorption", "method": {"name": "r²SCAN by independent particles, moved to HSE06's gap, without excitons, local fields, phonons or spin–orbit coupling", "program": "our DFT code"}, "notes": ["The 4f electrons of Nd are held in the core, so every transition from or to them is missing, and the real crystal can absorb light below these onsets.", "If this gap lies between the filled and the empty d levels of Pd, excitations within that shell can absorb light far below it.", "The onsets share the error of HSE06's gap. We have no test on such crystals, and in our tests on nine compounds of Pd, Pt or Ir without moments, none an oxide, fluoride or chloride, HSE06 missed the measured gap by 0.3 eV on average, either way.", "Coordinates of k are in the reciprocal axes of the conventional cell.", "The remaining notes are on the crystal's structure and ground state.", "Nd is calculated as trivalent, with its 4f electrons held in the core, so their moment and levels are left out. Its PAW file is pslibrary's, regenerated with an added f projector that was set by agreement with VASP.", "The gap in r²SCAN is usually too narrow, but the 4f levels that are left out, above all Pr's and Tb's, can really lie inside a wide gap, and make the real one narrower still."], "values": {"refractive_index_at_long_wavelengths": 2.16, "electronic_permittivity": 4.66, "refractive_index_at_589_nm": 2.22, "refractive_index_at_589_nm_by_polarisation": {"across c": 2.19, "along c": 2.26}, "birefringence_at_long_wavelengths": 0.055, "birefringence_at_589_nm": 0.068, "abbe_number": 28, "onset_of_direct_absorption_at_1_per_μm_eV": 4.17, "onset_above_band_gap_eV": 0.07, "onset_of_direct_absorption_at_10_per_μm_eV": 4.34, "direct_absorption_at_589_nm_per_μm": 0, "efficiency_of_an_ideal_solar_cell_0.5_μm_thick_by_direct_absorption_percent": 0.0}, "structure": {"cell": {"a": 6.763, "c": 5.92}, "sites": [["Ba", "2a", 0, 0, 0], ["Nd", "4h", 0.1725, 0.6725, 0.5], ["Pd", "2d", 0, 0.5, 0], ["O", "2b", 0, 0, 0.5], ["O", "8k", 0.3594, 0.8594, 0.25]], "relaxed_in": "r²SCAN", "starting_structure": "a measured one from the Crystallography Open Database"}, "ground_state": {"method": "r²SCAN", "program": "our DFT code", "energy_above_hull_meV_per_atom": 0, "magnetic_order_without_4f_moments": "none"}, "notes_on_the_results": {"notes": ["Every transition is moved up by 1.42 eV, which makes the least direct gap 4.17 eV, as in HSE06. The band gap in HSE06 is 4.10 eV, and without phonons nothing is absorbed between the two.", "The transition across r²SCAN's least direct gap, at a point near k = (0.29, 0.25, 0.5), is weak: its Kane energy 2|p|²/m is 0.26 eV, as a mean over polarisations (0.00 across c and 0.78 along c). The first transition at that point whose mean Kane energy is 1 eV or more lies 2.00 eV higher.", "The polarisations' onsets lie close together: their spread, from where one reaches 1 per μm to where all do, is 0.07 eV.", "Up to 11 eV, the mean ε₂, smoothed, has 5 peaks, of which the lowest in energy and the most prominent are 1.3 at 4.6 eV, 7.2 at 6.3 eV, 6.3 at 7.2 eV and 6.1 at 9.9 eV."], "on_the_method": {"known_error": "We have no test with 4f electrons held in the core, and in our tests on 54 other crystals with direct gaps over 1.2 eV, it missed the refractive index measured below the gap by 3% on average."}}, "run_times": {"this_property": ["Our DFT code, HSE06 single point with band energies (18 atoms, 36 k-points, bands at 6 k-points): 2.7 min on 16 vCPUs (AMD EPYC).", "Our DFT code, r²SCAN single point with independent-particle optics, 2 runs (18 atoms, 72 k-points): 20 s (1 k-point for the optics, 70 empty bands) and 6.3 min (97 empty bands) on 4 vCPUs (AMD EPYC).", "Together these used 70 vCPU-minutes."]}}